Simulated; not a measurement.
{"formula": "C5H6N2O2S", "space_group": "P-1", "property": "band gap", "method": {"name": "HSE06, without phonons or spin–orbit coupling, but for the values that name the coupling", "program": "dft", "known_error": ""}, "notes": ["HSE06's band edges were sought on its k-mesh, at points where the ground state's bands lie at or near their edges, and where its own levels pointed to a narrower gap. So a place that symmetry doesn't fix is usually taken from those bands, and is only rough.", "Coordinates of k are in the reciprocal axes of the conventional cell."], "values": {"band_gap_eV": 3.6, "gap_type": "indirect", "valence_top_at": "Γ", "conduction_bottom_at": "near k = (0.41, 0.25, −0.16)", "least_direct_gap_eV": 3.75, "least_direct_gap_at": "near k = (0.5, −0.5, 0.11)", "band_gap_with_spin_orbit_eV": 3.6}, "structure": {"cell": {"a": 4.88, "b": 5.576, "c": 12.061, "alpha": 100.46, "beta": 98.18, "gamma": 94.62}, "sites": [["C", "2i", 0.0211, 0.272, 0.1245], ["C", "2i", 0.0409, 0.6563, 0.7575], ["C", "2i", 0.323, 0.6925, 0.6077], ["C", "2i", 0.3989, 0.016, 0.7674], ["C", "2i", 0.4297, 0.1336, 0.3965], ["H", "2i", 0.1098, 0.0974, 0.1127], ["H", "2i", 0.1675, 0.417, 0.1103], ["H", "2i", 0.1687, 0.7542, 0.9384], ["H", "2i", 0.1564, 0.6998, 0.5377], ["H", "2i", 0.276, 0.789, 0.2888], ["H", "2i", 0.3698, 0.5031, 0.6018], ["O", "2i", 0.0785, 0.5267, 0.3097], ["O", "2i", 0.2768, 0.1454, 0.4677], ["N", "2i", 0.2442, 0.7923, 0.7183], ["N", "2i", 0.4077, 0.9492, 0.3015], ["S", "2i", 0.3703, 0.2132, 0.8835]], "relaxed_in": "r²SCAN+rVV10", "starting_structure": "a measured one from the Crystallography Open Database"}, "ground_state": {"method": "r²SCAN+rVV10", "program": "dft", "energy_above_hull_meV_per_atom": 174, "band_gap_eV": 2.67, "magnetic_order": "none"}, "notes_on_the_results": {"notes": ["Spin–orbit coupling doesn't change the gap in r²SCAN on this structure, and so is taken not to change HSE06's."]}, "run_times": {"this_property": ["HSE06 single point with band energies (32 atoms, 32 k-points, bands at 6 k-points): 36 s on 16 vCPUs (Intel Xeon).", "r²SCAN single point, 2 runs (32 atoms): 7 s (32 k-points) and 20 s (144 k-points) on 16 vCPUs (Intel Xeon).", "r²SCAN single point with band energies, 3 runs (32 atoms, 32 k-points): from 7 s (bands at 30 k-points) to 23 s (bands at 130 k-points) on 16 vCPUs (Intel Xeon), summing to 38 s.", "r²SCAN+SOC single point with band energies (32 atoms, 32 k-points, with a search for the band edges over many further k-points): 17 s on 16 vCPUs (AMD EPYC).", "Together these used 31 vCPU-minutes.", "Of these, the runs added for a study of the band edges with spin–orbit coupling (methods run: r²SCAN, r²SCAN+SOC) used 22 vCPU-minutes.", "A calculation may also rest on runs that weren't added for it."]}}